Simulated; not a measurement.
{"formula": "NiCu", "space_group": "P4/mmm", "property": "Bader charges", "method": {"name": "r²SCAN, with Bader's analysis of the density", "program": "our DFT code", "known_error": "In our tests on over 100 crystals, our DFT code's and VASP's mean charges of an element differed by 0.01 e in the median, and by about 0.3 e at most, in perchlorates, where our DFT code's match a calculation with all the electrons."}, "notes": ["A Bader charge is not an oxidation state: in a salt it's usually smaller, and in an alloy it also counts how the atoms share the space.", "Our own script averages the atoms' charges, and gives any maximum of the density on a bond between two like atoms of a non-metal or metalloid to those atoms.", "Electrons between the atoms, as in an electride, count as an atom's unless the density has a maximum there."], "caution": "The crystal's structure or ground state is in some doubt; see the notes after the results.", "values": {"mean_charges_e": {"Ni": -0.04, "Cu": 0.04}, "mean_basin_volumes_Å3": {"Ni": 11.0, "Cu": 10.8}}, "structure": {"cell": {"a": 2.484, "c": 3.531}, "sites": [["Ni", "1a", 0, 0, 0], ["Cu", "1d", 0.5, 0.5, 0.5]], "relaxed_in": "r²SCAN", "starting_structure": "an ordered model of a disordered alloy, made by putting other elements into a structure from the Materials Project or the Crystallography Open Database and relaxing it with the learned potential PET-OMat"}, "ground_state": {"method": "r²SCAN", "program": "our DFT code", "energy_above_hull_meV_per_atom": 80, "magnetic_order": "ferromagnetic"}, "notes_on_the_results": {"notes": ["The remaining notes are on the crystal's structure and ground state.", "Another structure of this formula, one from the Materials Project in space group R-3m, lies 41 meV per atom below the crystal.", "DFT often gives a metal weak moments that the real one lacks, so this one's may not be real."]}, "run_times": {"this_property": ["Our DFT code, r²SCAN single point with Bader charges (2 atoms, 9,408 k-points, spin-polarised): 47 s on 4 vCPUs (AMD EPYC)."]}}